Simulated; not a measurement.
{"formula": "GaAlTeS", "space_group": "P3m1", "property": "piezoelectric response", "method": {"name": "r²SCAN+rVV10, from the Berry phases and stresses of strained cells, the Born charges and the vibrations at Γ, at 0 K, with the response to a field in r²SCAN", "program": "dft", "known_error": "In our tests of r²SCAN on three crystals like wurtzite, d₃₃ was 2 to 20% from the measured one, and a soft crystal's coefficients, or those whose electrons' and atoms' parts largely cancel, can be much further off."}, "notes": ["The coefficients are the independent ones of one domain, in Voigt's notation, with x along a and y in the plane of a and b. e is for a held strain, and d for a free crystal. Both change sign in the inverted crystal.", "The values leave out spin–orbit coupling.", "The remaining notes are on the crystal's structure and ground state.", "The gap in r²SCAN+rVV10 is typically 20 to 30% too narrow, by our tests.", "With spin–orbit coupling a gap in r²SCAN+rVV10 is usually too narrow, so it needn't be nearer the real one than the gap without."], "caution": "Some of these results are doubtful; see the notes after them.", "structure": {"cell": {"a": 3.842, "c": 8.163}, "sites": [["Ga", "1a", 0, 0, 0], ["Al", "1a", 0, 0, 0.3016], ["Te", "1b", "1/3", "2/3", 0.8325], ["S", "1c", "2/3", "1/3", 0.4104]], "relaxed_in": "r²SCAN+rVV10", "starting_structure": "a calculated one from the Alexandria database"}, "values": {"largest_longitudinal_e_C_per_m2": 0.19, "largest_longitudinal_d_pC_per_N": 3.5, "largest_shear_d_pC_per_N": 6.8, "size_of_hydrostatic_d_pC_per_N": 1.7, "largest_longitudinal_g_mV_m_per_N": 42.8, "largest_thickness_coupling_k2_percent": 0.4, "largest_shear_thickness_coupling_k2_percent": 1.1, "largest_clamped_film_e31f_C_per_m2": 0.25, "largest_harvesting_figure_GPa": 0.67, "e_C_per_m2": {"e15": 0.0, "e22": 0.19, "e31": 0.01, "e33": -0.06}, "d_pC_per_N": {"d15": 3.7, "d22": 2.9, "d31": 0.2, "d33": -2.2}, "elastic_constants_GPa": {"C11": 97.0, "C12": 25.2, "C13": 11.0, "C33": 27.3, "C44": 7.4, "C14": 4.4}}, "ground_state": {"method": "r²SCAN+rVV10", "program": "dft", "energy_above_hull_meV_per_atom": 107, "magnetic_order": "none"}, "notes_on_the_results": {"notes": ["The longitudinal e is largest in size along (x, y, z) = (0.00, 1.00, 0.02), at +0.19 C/m². Of that, +0.12 comes from the electrons with the atoms held, and +0.07 from the atoms' shifts, to which the vibration at 193 cm⁻¹ (65% Ga and 35% Te, by kinetic energy) gives +0.19.", "A plate's most nearly longitudinal thickness vibration has a coupling k² of up to 0.4%, with the plate's normal along (x, y, z) = (0.00, 0.99, 0.15). Along it, the static permittivity with the cell held is 10.3, and the stiffness against stretching is 91 GPa. A shear thickness vibration's k² is up to 1.1%, with the normal along a. Its motion is along (x, y, z) = (0.00, 0.99, 0.15), with an e of 0.19 C/m² in size and a stiffness at zero field of 36.6 GPa. The static permittivity along that normal is 10.4.", "In a film that its substrate holds in the plane, the transverse coefficient e₃₁,f, which is the charge on its faces for a stretch in the plane, is up to 0.25 C/m² in size, with the film's normal along (x, y, z) = (0.00, −1.00, 0.02). With that normal, e₃₁,f is +0.25 C/m² for a stretch along (x, y, z) = (1.00, 0.00, 0.00), against +0.02 for one across that. Of the +0.25, +0.19 comes from the electrons with the atoms held, and +0.06 from the atoms' shifts, to which the vibration at 321 cm⁻¹ (55% Al and 45% S, by kinetic energy) gives +0.05. The harvesting figure e₃₁,f²/ε is up to 0.67 GPa, with the normal along (x, y, z) = (0.00, −1.00, 0.03), where the film's relative permittivity is 10.4.", "In size, the largest longitudinal d is 3.5 pC/N, along (x, y, z) = (0.00, 0.96, 0.29). The largest voltage coefficient g of a plate with electrodes on its faces, which is d over the free crystal's permittivity, both along its normal, is 42.8 mV m/N, along c. The largest shear coefficient of any cut is 6.8 pC/N in size, with the field along a, and the shear in a plane that contains the field. The hydrostatic coefficient, which is the polarisation that an equal pressure on all sides gives, is 1.7 pC/N in size. For a field along the polar axis, in whichever sense gives the larger result, the least of the three principal strain coefficients is −0.2 pC/N. That is no further from zero than its error of 0.8 pC/N, so its sign isn't settled."]}, "run_times": {"this_property": ["r²SCAN+rVV10 finite-difference Γ-point phonons with their ground state (4 atoms, 243 k-points): 30 s on 16 vCPUs (Intel Xeon).", "r²SCAN DFPT permittivity and Born charges with their ground state (4 atoms, 243 k-points, further k-points of its own for the field's response): 36 s on 4 vCPUs (AMD EPYC).", "r²SCAN+rVV10 single point with Berry-phase polarisation, 5 runs (4 atoms, 324 k-points): 5 to 7 s each on 4 vCPUs (AMD EPYC), summing to 31 s.", "Together these used 12 vCPU-minutes."]}}